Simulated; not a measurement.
{"formula": "Tl2AgCuSe4", "space_group": "I-4", "property": "electric field gradients and quadrupole couplings", "method": {"name": "r²SCAN+rVV10", "program": "dft", "known_error": "In our tests on 74 crystals, 83 quadrupole couplings of various elements lay typically 10% from the measured ones, and within 25% four times in five, though small ones can be far off."}, "notes": ["The gradients are for atoms at rest. Vzz is the tensor's principal value of largest size. A coupling is the size of eQVzz/h, for the isotope's tabulated quadrupole moment Q (Stone, IAEA, INDC(NDS)-0833, 2021). A site's number counts its element's sites in the structure's order.", "Spin–orbit coupling is left out, which can move the gradients at and beside Tl. In our tests it moved some heavy elements' by next to nothing, and Bi's in Bi₂Se₃ by over half.", "We haven't compared a gradient at Tl1 and Tl2 with measurement, so the known error doesn't cover it.", "The remaining notes are on the crystal's structure and ground state.", "r²SCAN+rVV10 puts Cu's and Ag's filled d levels too high, so such a compound's gap is typically 0.6 to 1.1 eV too narrow, and can close."], "values": {"sites": {"Tl1": {"Vzz_1e21_V_per_m2": -5.34, "asymmetry": 0.0}, "Tl2": {"Vzz_1e21_V_per_m2": 5.68, "asymmetry": 0.0}, "Ag": {"Vzz_1e21_V_per_m2": -1.22, "asymmetry": 0.0}, "Cu": {"Vzz_1e21_V_per_m2": 0.71, "asymmetry": 0.0, "Vzz_axis": "along c", "isotope": "63Cu", "quadrupole_coupling_size_MHz": 3.76, "highest_NQR_line_MHz": 1.88}, "Se": {"Vzz_1e21_V_per_m2": -18.5, "asymmetry": 0.61}}}, "structure": {"cell": {"a": 5.957, "c": 12.136}, "sites": [["Tl", "2a", 0, 0, 0], ["Tl", "2c", 0, 0.5, 0.25], ["Ag", "2b", 0, 0, 0.5], ["Cu", "2d", 0, 0.5, 0.75], ["Se", "8g", 0.2219, 0.267, 0.6322]], "relaxed_in": "r²SCAN+rVV10", "starting_structure": "a calculated one from the Open Quantum Materials Database"}, "ground_state": {"method": "r²SCAN+rVV10", "program": "dft", "energy_above_hull_meV_per_atom": 20, "magnetic_order": "none"}, "notes_on_the_results": {"notes": ["By Löwdin's projections, Cu's d orbitals hold 9.75 electrons, and dxy + dx²−y² − (dxz + dyz)/2 − dz² is +0.02, with z along the axis of Vzz. These counts move charge from anions to cations, so they compare only between sites with like neighbours, and to about 0.03 electron. A positive imbalance makes Vzz more positive, but uneven p orbitals, which aren't counted, often outweigh it.", "At Tl1, Tl2, Ag and Se, a coarser mesh of k-points may change the gradient by up to a quarter, or by 0.04 × 10²¹ V/m² where it is small."]}, "run_times": {"this_property": ["r²SCAN+rVV10 single point with electric field gradients, 2 runs (8 atoms): 40 s (864 k-points) and 61 s (2,000 k-points) on 16 vCPUs (Intel Xeon).", "r²SCAN+rVV10 single point (8 atoms, 432 k-points): 29 s on 16 vCPUs (Intel Xeon).", "Together these used 35 vCPU-minutes."]}}